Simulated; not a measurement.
{"formula": "ZnFeRhO4", "space_group": "Imma", "property": "magnetic ordering temperature, exchange couplings and magnons", "method": {"name": "r²SCAN+U (U = 2.5 eV on Fe) fit to collinear orders' energies, with a classical Monte Carlo", "program": "The DFT code and UppASD 6.0.2", "known_error": "On oxides and fluorides with a U it was mostly too low, and came within a quarter of the measured ordering temperature for 7 of 9 in our first test but only 1 of 11 in a second, where it gave 0.1 to 2 times the measured one, and it was far too high for a ferromagnetic iodide."}, "notes": ["These values belong to the calculated collinear order, which may well not be the real one, and another order would have others.", "The couplings are from the energies of collinear orders, with the relaxed crystal held. 15 runs were made, in cells of up to 28 atoms. The k-meshes have 32 to 64 points.", "The model leaves out anisotropy, which can hold a collinear order against a small gain.", "The Curie–Weiss temperature is much rougher than an ordering temperature, and can have the wrong sign where couplings compete.", "A coupling's neighbours are the number of such pairs that an atom of its first site has, on average.", "With the same couplings, quantum spins S would have mean-field and Curie–Weiss temperatures (S + 1)/S times as large as these classical ones.", "With a U the couplings and magnons may still be too strong. Classical spins order too low, which can hide that in the temperature.", "The remaining notes are on the crystal's structure and ground state.", "In our tests on oxides, the gap in r²SCAN with a U missed measured ones by 0.5 eV on average, and was about as often too wide as too narrow.", "r²SCAN+U can choose the wrong magnetic order, or give one to a crystal that really has none."], "caution": "Some of these results are doubtful; see the notes after them.", "structure": {"cell": {"a": 5.958, "b": 6.068, "c": 8.411}, "sites": [["Zn", "4e", 0, 0.25, 0.6312], ["Fe", "4c", 0.25, 0.25, 0.25], ["Rh", "4a", 0, 0, 0], ["O", "8h", 0, 0.0227, 0.2439], ["O", "8i", 0.2309, 0.25, 0.0084]], "relaxed_in": "r²SCAN+U (U = 2.5 eV on Fe)", "starting_structure": "a calculated one, made by putting other elements into a structure from the Materials Project or the Crystallography Open Database and relaxing it with the learned potential PET-OMat"}, "values": {"neel_temperature_K": null, "mean_field_temperature_K": null, "curie_weiss_temperature_K": 13, "model_keeps_the_order": false, "magnon_bandwidth_meV": null, "mean_spins_with_what_they_induce_μB": {"Fe": 5.0}, "chief_couplings": [{"pair": "Fe–Fe", "distance_Å": 2.98, "neighbours": 2, "spins": "parallel", "J_meV": 8.3}, {"pair": "Fe–Fe", "distance_Å": 5.19, "neighbours": 4, "spins": "half opposed", "J_meV": -0.06}, {"pair": "Fe–Fe", "distance_Å": 5.96, "neighbours": 2, "spins": "parallel", "J_meV": -1.8}, {"pair": "Fe–Fe", "distance_Å": 5.98, "neighbours": 4, "spins": "half opposed", "J_meV": -1.1}, {"pair": "Fe–Fe", "distance_Å": 5.98, "neighbours": 4, "spins": "half opposed", "J_meV": -0.4}, {"pair": "Fe–Fe", "distance_Å": 6.07, "neighbours": 2, "spins": "opposed", "J_meV": -1.1}, {"pair": "Fe–Fe", "distance_Å": 6.76, "neighbours": 4, "spins": "opposed", "J_meV": -0.29}]}, "ground_state": {"method": "r²SCAN+U", "program": "dft", "energy_above_hull_meV_per_atom": 0, "magnetic_order": "antiferromagnetic"}, "notes_on_the_results": {"notes": ["They are fitted to E = −Σ J e·e over pairs of unit vectors, so a positive J favours parallel spins. There are 7 couplings, out to 6.8 Å, which take in those of longer bonds. The fit misses the energies by 0.11 meV per spin, where those energies span 22 meV per spin.", "All of one atom's couplings add up to: Fe +16.2 meV. In such a sum each counts as positive where it favours this order. In the model, parallel spins lie 6.4 meV per spin above this order, with the structure held.", "Cooled in UppASD, the model ends in a spiral or canted state, 0.74 meV per spin below this order. That gain is 8.3% of the cooled state's energy. In that state the Fe–Fe pairs at 5.98 Å that are parallel in this order have a mean cosine of −0.50, and the Fe–Fe pairs at 5.98 Å that are opposed in this order have a mean cosine of −0.50.", "In a classical Monte Carlo (UppASD) the cooled state orders at 28 K, against 68 K in mean field. Since that state isn't the collinear order that was calculated, neither of its temperatures is given as a value."]}, "run_times": {"this_property": ["r²SCAN+U single point, 10 runs (28 atoms, 32 k-points, spin-polarised): 9 to 29 s each on 16 vCPUs, summing to 2.5 min.", "r²SCAN+U single point, 5 runs (spin-polarised): from 15 s (14 atoms, 4×4×4 k-mesh) to 28 s (28 atoms, 36 k-points) on 4 vCPUs (AMD EPYC), summing to 1.8 min.", "UppASD, classical Heisenberg Monte Carlo temperature scan with the model's ground state (4 spins and 44 couplings per cell, supercells of some thousands of spins): 44 s on 16 vCPUs (AMD EPYC).", "Together these used 59 vCPU-minutes."]}}